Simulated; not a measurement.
{"formula": "BiCu3Se4", "space_group": "I-42m", "property": "phonon-limited electrical resistivity", "method": {"name": "Harmonic phonons and their coupling to the electrons by linear response in PBEsol, with spin–orbit coupling, and then the Boltzmann equation, whose result our own script scales to the converged plasma energy", "program": "dft", "known_error": "In our tests on 16 heavy metals it gave 0.6 to 1.3 times the measured resistivities, and typically 0.85 times."}, "notes": ["The mesh of phonons stands for a supercell 11 Å wide. The electrons' smearing of 0.4 eV, with which the phonons were calculated, can hide a weak charge-density wave. For the sums over the Fermi surface, the phonons and their coupling were interpolated onto a much denser mesh.", "The resistivity that is given without an axis is the inverse of the conductivity's mean over directions, the mean free path is a mean too, and the plasma energy a root mean square.", "In our tests on 19 superconductors, which were without spin–orbit coupling, λ in PBEsol missed the value inferred from experiment by a factor of 1.4 on average.", "It's in PBEsol since we don't run r²SCAN's linear response with spin–orbit coupling."], "caution": "Some of these results are doubtful; see the notes after them.", "structure": {"cell": {"a": 5.735, "c": 11.369}, "sites": [["Bi", "2a", 0, 0, 0], ["Cu", "2b", 0, 0, 0.5], ["Cu", "4d", 0, 0.5, 0.25], ["Se", "8i", 0.2219, 0.2219, 0.3616]], "relaxed_in": "r²SCAN", "starting_structure": "a calculated one from the Alexandria database"}, "values": {"resistivity_300K_microohm_cm": 90, "resistivity_by_axis_300K_microohm_cm": {"a": 85, "c": 100}, "resistivity_rise_300K_percent_per_K": 0.35, "resistivity_77K_microohm_cm": 19, "resistivity_of_8nm_wire_along_best_of_three_axes_300K_microohm_cm": 110, "current_weighted_mean_free_path_300K_nm": 3.1, "drude_lifetime_300K_fs": 8.7, "electronic_thermal_conductivity_by_wiedemann_franz_300K_W_per_m_K": 8.2, "plasma_energy_eV": 2.5, "plasma_energy_by_axis_eV": {"a": 2.6, "c": 2.4}, "root_mean_square_fermi_speed_1e6_m_per_s": 0.31, "states_of_both_spins_at_fermi_level_per_eV_per_atom": 0.58, "electron_phonon_coupling_lambda": 0.49, "transport_electron_phonon_coupling": 0.49, "phonon_energy_below_which_half_of_the_transport_coupling_lies_meV": 6.9, "phonon_energy_below_which_half_of_the_resistivity_at_77K_lies_meV": 6.0}, "ground_state": {"method": "r²SCAN", "program": "dft", "energy_above_hull_meV_per_atom": 38, "magnetic_order": "none"}, "notes_on_the_results": {"notes": ["The values aren't for the structure given, but for the one to which it relaxes again in PBEsol without spin–orbit coupling, where its volume is 2.6% smaller.", "In μΩ cm, the resistivity is 1207 times the transport coupling, λ_tr, over the square of the plasma energy in eV, times 0.98 for how fully 300 K excites the phonons, and times 0.96 for the rest: the current favours the states that scatter least, and the bands change within kT of the Fermi level. The rise with temperature and the value at 77 K are by Ziman's formula, which at 77 K lay 10 to 80% above the full Boltzmann equation in our tests.", "The wire is a square one along a, the best of three directions at right angles, whose walls scatter every electron diffusely. Wires in other directions may differ: in our two tests on cubic metals, they gave up to 7% more in NiAl, and about twice as much in ReO₃.", "The mean free path isn't scaled to the converged plasma energy, and its convergence with the mesh for the Fermi surface wasn't checked. With an eighth of the points on the mesh for the Fermi surface, the resistivity comes out within 1%, and the wire's differs by under 1%. The full mesh's density of states is within 3% of the converged one. The phonons' own mesh wasn't refined. The phonons were calculated directly at none of the wavevectors that would double the primitive cell, so an instability there could be missed.", "The remaining notes are on the crystal's structure and ground state.", "An estimate puts this formula's other structure higher. It rests on a stored DFT result in the DFT code's r²SCAN+rVV10, shifted by a fit to the scale of the DFT code's r²SCAN. Only the shift depends on a structure that a learned potential relaxed."]}, "run_times": {"this_property": ["PBEsol single point, 2 runs (8 atoms): 9 s (75 k-points) and 16 s (432 k-points) on 4 vCPUs.", "PBEsol relaxation (8 atoms, 200 k-points, 5 steps): 18 s on 4 vCPUs (AMD EPYC).", "PBEsol+SOC DFPT electron–phonon coupling with its ground state, Boltzmann resistivity and Eliashberg equations (8 atoms, 243 k-points, 9-point q-mesh, 4,608-point fine k- and q-mesh): 2.4 h on 60 vCPUs (AMD EPYC).", "Together these used 141 vCPU-hours."]}}